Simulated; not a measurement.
{"formula": "Y3Ag2Au", "space_group": "P-3m1", "property": "optical response and colour of a metal", "method": {"name": "r²SCAN", "program": "dft", "known_error": "In our tests on 21 metals, its reflectance near 633 nm missed the measured one by 4 percentage points in the median, but by 19 to 28 in copper, TiN and AuAl₂, and in an earlier test by 38 in VN."}, "notes": ["The spectrum is that of independent particles, without local fields or spin–orbit coupling. The free electrons' damping isn't calculated, but taken as 0.1 eV. The transitions between bands are smeared by 0.1 eV, and their lifetimes, which would smooth peaks and dips, are left out.", "A reflectance is a flat surface's at normal incidence, and the colour is that of its mirror reflection in daylight. They and ε are means over polarisations. The film is free-standing and has that mean ε, and the sunlight is AM1.5G. The sphere is far smaller than the wavelength, and a value for a range is a mean over photon energy.", "r²SCAN puts the filled d bands of Ag too high, so any transitions from them begin too low, in a true metal by some tenths of an eV.", "The lowest plasmon is taken as the first energy at which ε₁ rises through zero with an ε₂ under 2, or under 5 if that zero is sharp. The strongest peak of energy loss can lie far higher. Over 8 eV ε₁ often grazes zero, so the plasmon can be many eV wide, and another zero could have counted. Its energy hasn't been tested against measurement."], "values": {"unscreened_plasma_energy_of_free_electrons_eV": 4.67, "least_unscreened_plasma_energy_over_polarisations_eV": 4.55, "polarisation_of_plasmon_and_onset": "none, as they are those of the mean ε", "lowest_plasmon_eV": 11.59, "interband_onset_eV": null, "reflectance_percent": {"450 nm": 32, "550 nm": 40, "633 nm": 53, "650 nm": 56}, "permittivity_at_633_nm": {"ε1": -3.9, "ε2": 6.0}, "interband_ε2": {"0.5 eV": 69, "0.75 eV": 55, "1 eV": 24, "1.25 eV": 11, "1.5 eV": 6.8, "2 eV": 5.7, "3 eV": 5.8, "5 eV": 5.7}, "plasmonic_quality_−ε1/ε2_at_633_nm": 0.66, "colour_CIELAB": {"L*": 70, "a*": 7, "b*": 12, "C*": 14}, "sunlight_absorbed_by_an_opaque_piece_percent": 39, "daylight_through_a_10_nm_film_percent": 55, "width_of_hyperbolic_range_eV": 0.0, "absorption_of_a_small_sphere_in_water_um2_per_um3": {"400 to 700 nm": 33, "700 to 1350 nm": 7.0}, "mean_interband_ε2_from_800_to_2500_nm": 31}, "structure": {"cell": {"a": 5.1, "c": 6.257}, "sites": [["Y", "1a", 0, 0, 0], ["Y", "2d", "1/3", "2/3", 0.3421], ["Ag", "2d", "1/3", "2/3", 0.8491], ["Au", "1b", 0, 0, 0.5]], "relaxed_in": "r²SCAN", "starting_structure": "a calculated one from the Alexandria database"}, "ground_state": {"method": "r²SCAN", "program": "dft", "energy_above_hull_meV_per_atom": 4, "magnetic_order": "none"}, "notes_on_the_results": {"notes": ["The free electrons' plasma energy is 4.67 eV (4.7 across c and 4.5 along c). The mean ε₁ first rises through zero at 2.46 eV, but with an ε₂ of 5.9 that is too damped to count as a plasmon. The lowest zero that is sharp, or has little loss, is the plasmon at 11.59 eV.", "Up to 8 eV, the mean ε₂ of the transitions between bands has local peaks of 9.1 at 4.4 eV and 7.4 at 6.4 eV. It is already over 1 at 0.3 eV, the lowest energy that is looked at, so no onset is given. A clear window, in which it stays under 1 just above the plasmon, is looked for only where the plasmon lies under 5 eV.", "Between 0.5 and 5 eV, a small sphere of it in water absorbs with its most prominent peak at 2.06 eV, where its cross-section for each volume is 36 μm² per μm³ and ε is −2.8 + 6.0i. By 5 eV that cross-section has risen further, to 75. The sphere's plasmon needs ε₁ near −3.5 and a small ε₂.", "From 6.26 eV to 6.37 eV, ε₁ is negative for one polarisation and positive for another. But to count as hyperbolic it has to be larger in size than ε₂ in both, and no such range is 0.05 eV wide. Within that stretch it comes nearest at 6.33 eV, where ε is −0.29 + 7.2i across c and 0.33 + 7.2i along c."]}, "run_times": {"this_property": ["r²SCAN single point with independent-particle optics (6 atoms, 525 k-points, 101 bands, k·p interpolation between the k-points): 43 s on 4 vCPUs (AMD EPYC)."]}}